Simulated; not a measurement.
{"formula": "Sc2Se2S", "space_group": "Immm", "property": "large polarons", "method": {"name": "r²SCAN, by Fröhlich's model and Feynman's solution of it, from the band masses, the Born charges and the vibrations at Γ", "program": "dft", "known_error": "In our tests on six simple semiconductors and halides, the electrons' coupling lay within 20% of the value that follows from measurements in five (listed by Devreese, arXiv:cond-mat/0004497) and was half of it in CuCl (whose measured phonon we took from memory), and holes, edges of d or f bands and compounds of Pb, Bi or Po weren't tested."}, "notes": ["Spin–orbit coupling is left out. Where an edge is made of the levels of Se, other than s levels, it can change that carrier's mass severalfold, and the other values change with the mass.", "Masses are in electron masses, at the polar phonons' energy from each band edge, and α is the Fröhlich coupling. The model leaves out short-range forces, which can trap a carrier whatever its α.", "Here k is in the reciprocal vectors of the cell that is given."], "caution": "Some of these results are doubtful; see the notes after them.", "values": {"electron_frohlich_coupling": 0.96, "electron_polaron_binding_meV": 39, "electron_polaron_mass_m_e": 0.57, "hole_frohlich_coupling": 0.81, "hole_polaron_binding_meV": 33, "hole_polaron_mass_m_e": 0.4, "mean_longitudinal_polar_phonon_meV": 41}, "structure": {"cell": {"a": 3.731, "b": 5.397, "c": 11.519}, "sites": [["Sc", "4i", 0, 0, 0.1571], ["Se", "4j", 0.5, 0, 0.3235], ["S", "2b", 0, 0.5, 0.5]], "relaxed_in": "r²SCAN", "starting_structure": "a calculated one from the Alexandria database"}, "ground_state": {"method": "r²SCAN", "program": "dft", "energy_above_hull_meV_per_atom": 35, "magnetic_order": "none"}, "notes_on_the_results": {"notes": ["ε∞ is 8.37 and ε₀ is 20.9, and 1/ε∞ − 1/ε₀, as a mean over directions, is 0.0708. The longitudinal polar modes that screen most lie between 33 and 45 meV.", "Electrons, at the zone-boundary point k = (0, 0, 1): the conductivity mass is 0.47, and α uses ⟨√m⟩² = 0.54. Summed over the polar modes, α is 0.96, and with a mean phonon of 40 meV the length √(ħ/2mω) is 13.2 Å. The polaron is bound by 39.3 meV, and its mass is 0.57. With the band's anisotropy, the coupling is taken to add to the polaron's mass as α = 1.12 would in a round band. By direction and band, the masses run from about 0.27 to 1.8 or more, so one mass stands for them only roughly.", "Holes, at Γ: the conductivity mass is 0.34, and α uses ⟨√m⟩² = 0.39. Summed over the polar modes, α is 0.81, and with a mean phonon of 41 meV the length √(ħ/2mω) is 15.5 Å. The polaron is bound by 33.3 meV, and its mass is 0.40. With the band's anisotropy, the coupling is taken to add to the polaron's mass as α = 0.95 would in a round band. By direction and band, the masses run from about 0.18 to 0.80 or more, so one mass stands for them only roughly.", "With so narrow a calculated gap, ε∞ and a light band's mass can be far off, and the polarons' values with them.", "The remaining notes are on the crystal's structure and ground state.", "At its size, the gap in r²SCAN is typically 20 to 40% too narrow, by our tests, and can be under half the real one."]}, "run_times": {"this_property": ["r²SCAN DFPT Γ-point phonons, permittivity and Born charges with their ground state (5 atoms, 192 k-points, further k-points of its own for the field's response): 30 s on 16 vCPUs (AMD EPYC).", "r²SCAN single point with band energies, 4 runs (5 atoms, 192 k-points): from 6 s (bands at 10 k-points) to 9 s (bands at 56 k-points) on 4 vCPUs (AMD EPYC), summing to 31 s.", "Together these used 10 vCPU-minutes."]}}